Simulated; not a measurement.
{"formula": "Cs4RbCa3Br12", "space_group": "Im-3m", "property": "relaxed structure and formation energy", "method": {"name": "r²SCAN+rVV10", "program": "dft"}, "notes": ["A learned potential took the relaxation's first steps, and DFT finished it. No distortion of lower symmetry was looked for, except any that an order of spins or orbitals brings, so the crystal may be unstable against one.", "The hull is built from a list of measured and predicted phases of these elements, in the same method. Most of those were relaxed by a learned potential and then loosely by DFT, which in a few left the potential's cell as it was.", "The states at the Fermi level are averaged over about 0.1 eV.", "A label such as Br1 counts that element's sites, in the structure's order.", "The formation energy is relative to bcc Cs, bcc Rb, fcc Ca and solid Br₂.", "Our list of phases has no other structure of this formula, so none was compared."], "caution": "Some of these results are doubtful; see the notes after them.", "values": {"formation_energy_eV_per_atom": -2.007, "energy_above_hull_meV_per_atom": 97, "cohesive_energy_eV_per_atom": 3.43, "band_gap_eV": 0.0, "states_at_fermi_level_per_eV_per_atom": 0.77, "unenhanced_sommerfeld_coefficient_mJ_per_K2_per_mol_of_atoms": 1.82, "density_g_per_cm3": 3.59, "volume_Å3_per_atom": 39.24, "magnetic_order": "none", "dimensions_of_bonding": 3, "is_polar": false, "nearest_neighbours_Å": {"Ca–Br": 2.73, "Rb–Br": 3.08, "Cs–Br": 4.11}, "neighbours": {"Cs": "12 Br at 4.11 Å [CsBr₁₂ cuboctahedron]", "Rb": "6 Br at 3.08 Å [RbBr₆ octahedron]", "Ca": "6 Br (2 at 2.73 and 4 at 2.91 Å) [CaBr₆ octahedron]", "Br1": "2 Ca at 2.91 Å (180° apart) and 4 Cs at 4.11 Å", "Br2": "1 Ca at 2.73 Å, 1 Rb at 3.08 Å and 4 Cs at 4.11 Å"}, "lowest_mixture_of_other_formulas": [{"formula": "CsCaBr3", "space_group": "I4/mcm", "share_of_atoms": 0.688, "formation_energy_eV_per_atom": -2.256, "structure_is_by_analogy": true}, {"formula": "Rb4CaBr6", "space_group": "R-3c", "share_of_atoms": 0.138, "formation_energy_eV_per_atom": -2.101, "structure_is_from": "Alexandria"}, {"formula": "CsBr3", "space_group": "Pnma", "share_of_atoms": 0.1, "formation_energy_eV_per_atom": -1.102, "structure_is_from": "the Materials Project"}, {"formula": "CsBr", "space_group": "Pm-3m", "share_of_atoms": 0.075, "formation_energy_eV_per_atom": -2.06, "structure_is_from": "the Materials Project"}], "energy_above_that_mixture_meV_per_atom": 97}, "structure": {"cell": {"a": 11.621}, "sites": [["Cs", "8c", 0.25, 0.25, 0.25], ["Rb", "2a", 0, 0, 0], ["Ca", "6b", 0, 0.5, 0.5], ["Br", "12d", 0.25, 0, 0.5], ["Br", "12e", 0.2653, 0, 0]], "relaxed_in": "r²SCAN+rVV10", "before_relaxation": {"source": "a calculated one from the Alexandria database", "space_group": "Im-3m", "cell": {"a": 11.89}, "sites": [["Cs", "8c", 0.25, 0.25, 0.25], ["Rb", "2a", 0, 0, 0], ["Ca", "6b", 0, 0.5, 0.5], ["Br", "12d", 0.25, 0, 0.5], ["Br", "12e", 0.2673, 0, 0]]}}, "notes_on_the_results": {"notes": ["Through its 6 Br, Ca shares corners with 4 Ca (Ca–Br–Ca 180°). That count leaves out Cs and Rb.", "No moments survive from a start with parallel spins.", "Its Fermi level lies less than 0.1 eV below a gap of about 5.0 eV, with 1 hole between them for every 20 atoms. A functional without exact exchange, or a high symmetry, can spread out a carrier that the real crystal traps.", "In our runs, under 1% of the halogen-rich crystals that began from a measured structure were metals without moments. So the real crystal may distort, split its valences or take moments, and have a gap, though HSE06 seldom opened one in such a metal's own structure."], "on_the_method": {"known_error": "On compounds with a large volume per atom in our tests, it missed measured formation enthalpies by 0.06 eV per atom and volumes by 1.7% on average. Its competing phases and elements may have used any of our builds. Put on one zero, their energies agreed within 0.13 meV per atom in nine of ten, but about one magnetic run in fifty ended in another state."}}, "run_times": {"relaxation_and_ground_state": ["The learned potential PET-MAD, first guess at the structure, which DFT may not use (20 atoms): 12 s on 4 vCPUs (AMD EPYC).", "r²SCAN+rVV10 single point, 3 runs (20 atoms, 3×3×3 k-mesh): from 6 s (light settings) to 18 s (spin-polarised) on 4 vCPUs (AMD EPYC), summing to 33 s.", "r²SCAN+rVV10 relaxation, 2 runs (20 atoms): 10 s (5×5×5 k-mesh, 2 steps) and 17 s (4×4×4 k-mesh, 5 steps) on 16 vCPUs (Intel Xeon).", "r²SCAN+rVV10 single point with band energies (20 atoms, 4×4×4 k-mesh, bands at 32 k-points): 18 s on 16 vCPUs (Intel Xeon).", "Together these used 15 vCPU-minutes."]}}